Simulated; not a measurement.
{"formula": "Ba5YO6", "space_group": "C2/m", "property": "plasma frequency and Fermi velocity", "method": {"name": "r²SCAN", "program": "The DFT code and BoltzTraP2 26.3.1", "known_error": "In our tests on 28 metals, its plasma frequencies missed the measured ones by 13% in the median and were mostly too high, most of all in the magnets Fe and FeSn, at 1.7 and 2.6 times the measured."}, "notes": ["BoltzTraP2 interpolated the bands from 282 irreducible k-points. The sums over the Fermi surface are at 300 K, without spin–orbit coupling. The plasma frequency is Drude's, unscreened. All electrons are taken to have one mean free path λ, which isn't calculated. Correlations that make electrons heavier are left out."], "structure": {"cell": {"a": 6.614, "b": 11.473, "c": 6.567, "beta": 109.49}, "sites": [["Ba", "2a", 0, 0, 0], ["Ba", "4g", 0, 0.3346, 0], ["Ba", "4h", 0, 0.1672, 0.5], ["Y", "2d", 0, 0.5, 0.5], ["O", "4i", 0.2862, 0, 0.728], ["O", "8j", 0.2186, 0.3558, 0.7207]], "relaxed_in": "r²SCAN", "starting_structure": "a calculated one from the Alexandria database"}, "values": {"plasma_frequency_eV": 2.56, "rms_fermi_velocity_1e5_m_per_s": 5.44, "resistivity_times_mean_free_path_1e-16_ohm_m2": 42.1, "lowest_plasma_frequency_eV": 2.04, "highest_plasma_frequency_eV": 3.17, "resistivity_times_mean_free_path_along_best_axis_1e-16_ohm_m2": 29.0, "resistivity_times_mean_free_path_along_worst_axis_1e-16_ohm_m2": 63.2}, "ground_state": {"method": "r²SCAN", "program": "dft", "energy_above_hull_meV_per_atom": 33, "magnetic_order": "none"}, "notes_on_the_results": {"notes": ["The plasma frequency is 3.17 eV at 31° from the normal to the bc plane, 2.35 at 31° from c and 2.04 along b, with a root mean square of 2.56.", "The resistivity times λ is 29.0 × 10⁻¹⁶ Ω m² at 31° from the normal to the bc plane, 47.6 at 31° from c and 63.2 along b, with a harmonic mean of 42.1.", "The remaining notes are on the crystal's structure and ground state.", "The ground state's Fermi level lies about 0.7 eV above a gap of about 2.5 eV, with 1 electron between them for every 12 atoms."]}, "run_times": {"this_property": ["r²SCAN single point with band energies, 3 runs (12 atoms, 192 k-points): from 10 s (bands at 94 k-points) to 19 s (bands at 282 k-points) on 16 vCPUs, summing to 46 s.", "BoltzTraP2, band interpolation and Boltzmann transport, 2 runs (12 atoms, 3 bands): 3 s (94 irreducible k-points) and 4 s (282 irreducible k-points) on 4 vCPUs (AMD EPYC).", "Together these used 13 vCPU-minutes."]}}